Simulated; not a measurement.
{"formula": "HfSe2", "space_group": "P-3m1", "property": "point defect", "of": {"defect": "Sc on Hf's site"}, "method": {"name": "HSE06 supercell at one k-point, with the atoms relaxed from where r²SCAN+rVV10 left them after a search in PBEsol, and corrected for its size, with r²SCAN+rVV10's changes of energy in a larger supercell of 108 atoms", "program": "VASP 6.6.1, with our DFT code for the band gap and the permittivities, and pydefect 0.10.1 for the correction", "known_error": "Only two deep acceptors' levels were checked, which were 0.06 and 0.13 eV deeper than measured; those tests had no larger supercell and no relaxation in the hybrid."}, "notes": ["Charges from +1 to −1 were calculated, in a supercell of 54 atoms whose images lie 11.3 Å apart. There, at one mean-value k-point, away from Γ, VASP relaxed eight defect structures with PBEsol, and then, with r²SCAN+rVV10, the best at each charge that the defect held. A relaxation stops, often at its first step in the second functional, once it is predicted to gain under 4 meV more in the first or 8 meV in the second, and that gain is counted. One that runs out of steps may have up to 50 meV left. The size correction (after Kumagai and Oba) uses a static permittivity of 6 to 44 by axis.", "Where Sc has a partly filled d or f shell, its levels are less sure, since its starting structures and spins are r²SCAN's, and a hybrid too can misplace such a shell.", "Only the nearest neighbours are listed, so longer bonds may be left out.", "A shallow level's depth isn't the hybrid's own, since the model takes its mass and permittivity from the study in r²SCAN.", "The remaining notes are on the crystal's structure and ground state.", "With spin–orbit coupling a gap in r²SCAN+rVV10 is usually too narrow, so it needn't be nearer the real one than the gap without."], "caution": "Some of these results are doubtful; see the notes after them.", "structure": {"cell": {"a": 3.752, "c": 6.207}, "sites": [["Hf", "1a", 0, 0, 0], ["Se", "2d", "1/3", "2/3", 0.2511]], "relaxed_in": "r²SCAN+rVV10", "starting_structure": "a calculated one from the Materials Project"}, "values": {"host_band_gap_eV": 1.17, "stable_charges": [0, -1], "transition_levels": [{"charges": "0/-1", "above_valence_band_eV": 0.01, "below_conduction_band_eV": 1.16, "kind": "shallow acceptor"}]}, "ground_state": {"method": "r²SCAN+rVV10", "program": "our DFT code", "energy_above_hull_meV_per_atom": 0, "magnetic_order": "none"}, "notes_on_the_results": {"notes": ["VASP then relaxed the perfect cell and two of the defect's structures in HSE06, on the same lattice but without dispersion forces. The perfect cell's atoms moved by up to 0.01 Å, which gained 0.02 eV, and the defect's structures were given the same moves beforehand. The valence-band top is the perfect cell's highest level, moved by r²SCAN's step from its k-point to the true top. The gap of 1.17 eV is HSE06's by our DFT code on r²SCAN's structure, plus the 0.01 eV by which relaxing widened it at the cell's k-point. These values leave out spin–orbit coupling, which narrows the ground state's gap by 0.18 eV.", "With r²SCAN+rVV10, VASP also relaxed the states that are stable or nearly so in a larger supercell, of 108 atoms whose images lie 14.4 Å apart, and corrected them likewise. That changed their energies by −0.06 eV at −1. HSE06 wasn't run in that cell, and its energies at those charges are given the same changes.", "As the Fermi level rises through the gap, the defect's charge goes from 0 to −1. (0/−1) is shallow: no deeper state of its hole was found, and a hydrogen-like model with a calculated band mass of 0.56 free-electron masses binds it by roughly 0.014 eV. No positive state was found to be stable in the gap.", "Counting from the valence-band top, the study from r²SCAN+rVV10's energies, in HSE06's gap of 1.16 eV on r²SCAN's structure, has (0/−1) shallow, about 0.014 eV from the valence-band top by a hydrogen-like model.", "At a charge of −1, it has 6 Se at 2.69 Å, where Hf had 6 Se at 2.66 Å.", "In HSE06 some of the charge is in a band at a charge of 0, so that state is left out.", "The defect's own relaxation in HSE06 gained 0.00 eV at −1.", "These further numbers aren't settled. A state at a charge of 0 isn't counted, since some of the charge is in a band. If it is counted, then by HSE06's own states, at 0 and −1, (0/−1) lies 0.11 eV inside the valence band. The energy of so spread a hole depends on the cell. At its one k-point, the perfect crystal's highest filled level lies 0.25 eV below the valence-band top, and the hole gains up to 0.10 eV by exchange with itself.", "The remaining notes are on the crystal's structure and ground state.", "At its size, the gap in r²SCAN+rVV10 is typically 20 to 40% too narrow, by our tests, and can be under half the real one."]}, "run_times": {"this_property": ["Our DFT code, r²SCAN single point, 2 runs (3 atoms): 5 s (144 k-points) and 8 s (600 k-points) on 4 vCPUs (AMD EPYC).", "Our DFT code, r²SCAN single point with band energies, 4 runs (3 atoms): from 5 s (320 k-points, bands at 15 k-points) to 7 s (320 k-points, bands at 207 k-points) on 4 vCPUs (AMD EPYC), summing to 23 s.", "Our DFT code, HSE06 single point with band energies (3 atoms, 243 k-points, bands at 4 k-points): 40 s on 16 vCPUs (AMD EPYC).", "Our DFT code, r²SCAN DFPT Γ-point phonons, permittivity and Born charges with their ground state (3 atoms, 243 k-points, 1,125-point k-mesh for the density and further k-points of its own for the field's response): 58 s on 4 vCPUs (AMD EPYC).", "pydefect, finite-size charge corrections, 12 runs: 2 to 4 s each on 4 vCPUs, summing to 29 s.", "Its runs, timed or not, include those on the perfect crystal, and the semilocal search for the defect's structures."]}}